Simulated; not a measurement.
{"formula": "NiSnCl6", "space_group": "P-31c", "property": "relaxed structure and formation energy", "method": {"name": "r²SCAN+U+rVV10 (U = 2.4 eV on Ni)", "program": "dft", "known_error": "On oxides and halides with a U in our tests, it missed measured formation enthalpies by 0.03 eV per atom and volumes by 2% on average. Its competing phases and elements may have used any of our builds. Put on one zero, their energies agreed within 0.13 meV per atom in nine of ten, but about one magnetic run in fifty ended in another state."}, "notes": ["A learned potential took the relaxation's first steps, and DFT finished it. No distortion of lower symmetry was looked for, except any that an order of spins or orbitals brings, so the crystal may be unstable against one.", "The values with spin–orbit coupling rest on a further run, with no atom moved and the spins started along c. All the others leave it out.", "The hull is built from a list of measured and predicted phases of these elements, in the same method. Most of those were relaxed by a learned potential and then loosely by DFT, which in a few left the potential's cell as it was.", "The energies of the metals with a U, and of O₂, F₂ and Cl₂, each have a shift that is fitted to measured formation enthalpies.", "Through its 6 Cl, Ni shares edges with 3 Sn. Through its 6 Cl, Sn shares edges with 3 Ni.", "The formation energy is relative to Ni's fitted energy, grey Sn and Cl₂'s fitted energy.", "Our list of phases has no other structure of this formula, so none was compared.", "In our tests on five chlorides and bromides, the gap in r²SCAN with a U was up to 1.5 eV too narrow.", "r²SCAN+U+rVV10 can choose the wrong magnetic order, or give one to a crystal that really has none."], "values": {"formation_energy_eV_per_atom": -1.107, "energy_above_hull_meV_per_atom": 0, "band_gap_eV": 3.34, "gap_is_direct": true, "least_direct_gap_eV": 3.34, "density_g_per_cm3": 3.39, "volume_Å3_per_atom": 23.87, "magnetic_order": "antiferromagnetic", "kind_of_order_is_decided_in_this_method": true, "net_moment_μB_per_formula_unit": 0.0, "formation_energy_with_spin_orbit_eV_per_atom": -1.104, "band_gap_with_spin_orbit_eV": 3.33, "dimensions_of_bonding": 2, "is_polar": false, "nearest_neighbours_Å": {"Ni–Cl": 2.41, "Sn–Cl": 2.45}, "neighbours": {"Ni": "6 Cl at 2.41 Å [NiCl₆ octahedron]", "Sn": "6 Cl at 2.45 Å [SnCl₆ octahedron, angles 85 to 93°]", "Cl": "1 Ni at 2.41 Å and 1 Sn at 2.45 Å (Ni–Cl–Sn 94°)"}, "shortest_distances_of_other_pairs_Å": {"Ni–Sn": 3.55}, "lowest_mixture_of_other_formulas": [{"formula": "SnCl4", "space_group": "P2_1/c", "share_of_atoms": 0.625, "formation_energy_eV_per_atom": -1.094, "structure_is_from": "the Materials Project"}, {"formula": "NiCl2", "space_group": "R-3m", "share_of_atoms": 0.375, "formation_energy_eV_per_atom": -1.039, "structure_is_from": "the Materials Project"}], "energy_above_that_mixture_meV_per_atom": -33}, "structure": {"cell": {"a": 6.148, "c": 11.67}, "sites": [["Ni", "2a", 0, 0, 0.25], ["Sn", "2c", "1/3", "2/3", 0.25], ["Cl", "12i", 0.0158, 0.3285, 0.1312]], "relaxed_in": "r²SCAN+U+rVV10 (U = 2.4 eV on Ni)", "before_relaxation": {"source": "a calculated one, made by putting other elements into a structure from the Materials Project or the Crystallography Open Database and relaxing it with the learned potential PET-OMat", "space_group": "P-31c", "cell": {"a": 6.265, "c": 13.492}, "sites": [["Ni", "2a", 0, 0, 0.25], ["Sn", "2c", "1/3", "2/3", 0.25], ["Cl", "12i", 0.0224, 0.324, 0.1467]]}}, "notes_on_the_results": {"notes": ["The lowest orders that were compared lie within 1 meV per magnetic atom of each other, so in this method the crystal would order only below about 10 K, if at all, unless other pairs of spins couple more strongly.", "The strongest bonds, judged by their lengths, form layers, and the shortest contact between those is Cl–Cl at 3.64 Å.", "Occupations of the d shells' natural orbitals, out of 1 for each spin, with U = 2.4 eV on Ni: Ni, majority 1.00 × 5 and minority 1.00 × 2, 0.99, 0.18 × 2.", "The band gap is direct, at Γ."]}, "run_times": {"relaxation_and_ground_state": ["The learned potential PET-OMat, first guess at the structure, which DFT may not use (16 atoms): 9 s on 4 vCPUs (AMD EPYC).", "r²SCAN+U+rVV10 single point, 6 runs: from 7 s (16 atoms, 32 k-points, spin-polarised, light settings) to 60 s (32 atoms, 16 k-points, spin-polarised, light settings) on 4 vCPUs, summing to 2.3 min.", "r²SCAN+U+rVV10 single point, 9 runs (spin-polarised, light settings): from 10 s (16 atoms, 75 k-points) to 46 s (32 atoms, 54 k-points) on 16 vCPUs, summing to 3.2 min.", "r²SCAN+U+rVV10 relaxation, 3 runs (16 atoms, spin-polarised): from 28 s (32 k-points, 2 steps) to 48 s (144 k-points, 2 steps) on 4 vCPUs, summing to 1.8 min.", "r²SCAN+U+rVV10 relaxation (16 atoms, 144 k-points, spin-polarised, 2 steps): 21 s on 16 vCPUs (Intel Xeon).", "r²SCAN+U+rVV10 single point with band energies, 2 runs (16 atoms, spin-polarised): 8 s (32 k-points, bands at 10 k-points) and 31 s (144 k-points, bands at 38 k-points) on 16 vCPUs.", "r²SCAN+U+rVV10 single point with band energies (16 atoms, 144 k-points, bands at 15 k-points, spin-polarised): 42 s on 4 vCPUs (AMD EPYC 9R45).", "r²SCAN+U+rVV10+SOC single point with band energies (16 atoms, 32 k-points, bands at 10 k-points): 51 s on 4 vCPUs (AMD EPYC).", "Together these used 91 vCPU-minutes."]}}